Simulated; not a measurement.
{"formula": "MgCuAs", "space_group": "P6_3mc", "property": "band gap", "method": {"name": "HSE06, without phonons or spin–orbit coupling, but for the values that name the coupling", "program": "dft", "known_error": "In our tests on 80 compounds of Cu or Ag, HSE06 missed the measured gap by 0.35 eV on average, and was usually too narrow."}, "notes": ["The change that spin–orbit coupling makes to the gap is from HSE06 made self-consistent with it.", "Coordinates of k are in the reciprocal axes of the conventional cell."], "caution": "Some of these results are doubtful; see the notes after them.", "structure": {"cell": {"a": 4.098, "c": 6.738}, "sites": [["Mg", "2a", 0, 0, 0], ["Cu", "2b", "1/3", "2/3", 0.1827], ["As", "2b", "1/3", "2/3", 0.7963]], "relaxed_in": "r²SCAN", "starting_structure": "a calculated one from the Alexandria database"}, "values": {"band_gap_eV": 0.32, "gap_type": "direct", "valence_top_at": "Γ", "conduction_bottom_at": "Γ", "least_direct_gap_eV": 0.32, "band_gap_with_spin_orbit_eV": 0.23, "gap_type_with_spin_orbit": "indirect, but nearly direct", "valence_top_with_spin_orbit_at": "near k = (0.02, 0, 0)", "least_direct_gap_with_spin_orbit_eV": 0.25}, "ground_state": {"method": "r²SCAN", "program": "dft", "energy_above_hull_meV_per_atom": 45, "band_gap_eV": 0.09, "magnetic_order": "none"}, "notes_on_the_results": {"notes": ["In so narrow a gap the coupling may have inverted the bands, which this calculation doesn't check.", "The remaining notes are on the crystal's structure and ground state.", "Another structure of this formula, in space group Pnma, lies 30 meV per atom below the crystal."]}, "run_times": {"this_property": ["HSE06 single point with band energies, 3 runs (6 atoms, 196 k-points): from 20 s (bands at 2 k-points) to 24 s (bands at 3 k-points) on 16 vCPUs (AMD EPYC), summing to 67 s.", "r²SCAN+SOC single point with band energies (6 atoms, 320 k-points, with a search for the band edges over many further k-points): 7 s on 16 vCPUs (AMD EPYC).", "HSE06+SOC single point with band energies, 3 runs (6 atoms, 196 k-points): from 83 s (bands at 1 k-point) to 4.6 min (bands at 3 k-points) on 16 vCPUs, summing to 8.7 min.", "Together these used 2.6 vCPU-hours."]}}